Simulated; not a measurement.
{"formula": "Ca2ZrIr4Ga3", "space_group": "P-4m2", "property": "Mössbauer parameters", "of": {"nucleus": "193Ir"}, "method": {"name": "r²SCAN", "program": "dft", "known_error": "These runs use's own PAW data, which differ from the ground state's."}, "notes": ["Spin–orbit coupling is left out, which can move the gradients at and beside Ir. In our tests it moved some heavy elements' by next to nothing, and Bi's in Bi₂Se₃ by over half."], "structure": {"cell": {"a": 4.176, "c": 10.912}, "sites": [["Ca", "2g", 0, 0.5, 0.276], ["Zr", "1a", 0, 0, 0], ["Ir", "1c", 0.5, 0.5, 0.5], ["Ir", "1d", 0, 0, 0.5], ["Ir", "2g", 0, 0.5, 0.8549], ["Ga", "1b", 0.5, 0.5, 0], ["Ga", "2g", 0, 0.5, 0.6234]], "relaxed_in": "r²SCAN", "starting_structure": "a calculated one from the Alexandria database"}, "values": {"sites": {"Ir1": {"isomer_shift_mm_per_s": -0.16, "quadrupole_splitting_mm_per_s": 3.7, "Vzz_1e21_V_per_m2": 24.0, "asymmetry": 0, "Vzz_axis": "along c"}, "Ir2": {"isomer_shift_mm_per_s": -0.06, "quadrupole_splitting_mm_per_s": 3.65, "Vzz_1e21_V_per_m2": 23.7, "asymmetry": 0, "Vzz_axis": "along c"}, "Ir3": {"isomer_shift_mm_per_s": 1.67, "quadrupole_splitting_mm_per_s": -5.57, "Vzz_1e21_V_per_m2": -33.6, "asymmetry": 0.68, "Vzz_axis": "along c (towards a neighbouring Ga)"}}, "mean_isomer_shift_mm_per_s": 0.78}, "ground_state": {"method": "r²SCAN", "program": "dft", "energy_above_hull_meV_per_atom": 59, "magnetic_order": "none"}, "notes_on_the_results": {"notes": ["The parameters are for atoms at rest. Velocities are for the γ ray of 73 keV. The splitting has the sign of eQVzz, for the ground level's tabulated quadrupole moment Q of +751 mb (Stone, IAEA, INDC(NDS)-0833, 2021). A site's number counts its element's sites in the structure's order.", "By Löwdin's projections in the DFT code, Ir1's d orbitals hold 8.16 electrons, and dxy + dx²−y² − (dxz + dyz)/2 − dz² is −0.18, with z along the axis of Vzz; Ir2's d orbitals hold 8.15 electrons, and dxy + dx²−y² − (dxz + dyz)/2 − dz² is −0.18, with z along the axis of Vzz; Ir3's d orbitals hold 8.17 electrons, and dxy + dx²−y² − (dxz + dyz)/2 − dz² is +0.15, with z along the axis of Vzz. These counts move charge from anions to cations, so they compare only between sites with like neighbours, and to about 0.03 electron. A positive imbalance makes Vzz more positive, but uneven p orbitals, which aren't counted, often outweigh it.", "The isomer shift is against Ir metal, from the density at the nucleus by a straight line that is fitted to the measured shifts of 7 sites. So few sites make the known error itself unsure, and five of them are complex ions, which we calculated in salts of our own choice."]}, "run_times": {"this_property": ["r²SCAN single point with electric field gradients (10 atoms, 2,000 k-points): 99 s on 4 vCPUs (Intel Xeon).", "r²SCAN single point with electric field gradients on a coarser k-mesh as a check (10 atoms, 968 k-points): 31 s on 4 vCPUs (Intel Xeon).", "r²SCAN single point (10 atoms, 432 k-points): 40 s on 4 vCPUs (AMD EPYC).", "Together these used 11 vCPU-minutes."]}}